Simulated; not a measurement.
{"formula": "CdSiAs2", "space_group": "I-42d", "property": "effective masses", "method": {"name": "r²SCAN without spin–orbit coupling or phonons, as the bare bands' conductivity masses, averaged over each edge's carriers at 300 K", "program": "The DFT code and BoltzTraP2 26.3.1", "known_error": "In our tests against HSE06 with spin–orbit coupling, r²SCAN's mean masses were 8% off for the electrons of 12 semiconductors and 13% off for the holes of nine, which were mostly too light."}, "notes": ["A carrier's mass is the harmonic mean over directions.", "The distance to the next band is the least at one k-point, among the states within 0.1 eV of the edge."], "structure": {"cell": {"a": 5.918, "c": 10.934}, "sites": [["Cd", "4a", 0, 0, 0], ["Si", "4b", 0, 0, 0.5], ["As", "8d", 0.2905, 0.25, 0.125]], "relaxed_in": "r²SCAN", "starting_structure": "a calculated one from the Materials Project"}, "values": {"electron_mass_mₑ": 0.086, "electron_masses_by_direction_mₑ": {"in the ab plane": 0.091, "along c": 0.078}, "electron_density_of_states_mass_mₑ": 0.082, "effective_density_of_conduction_states_at_300_K_per_cm3": 5.9e+17, "conduction_bottom_at": "Γ", "distance_to_the_next_conduction_band_eV": 0.29, "hole_mass_mₑ": 0.29, "hole_masses_by_direction_mₑ": {"in the ab plane": 0.46, "along c": 0.17}, "hole_density_of_states_mass_mₑ": 0.31, "effective_density_of_valence_states_at_300_K_per_cm3": 4.4e+18, "valence_top_at": "Γ", "distance_to_the_next_valence_band_eV": 0.21}, "ground_state": {"method": "r²SCAN", "program": "dft", "energy_above_hull_meV_per_atom": 0, "magnetic_order": "none"}, "notes_on_the_results": {"notes": ["The remaining notes are on the crystal's structure and ground state.", "At its size, the gap in r²SCAN is typically 20 to 40% too narrow, by our tests, and can be under half the real one."]}, "run_times": {"this_property": ["r²SCAN single point with band energies, 2 runs (8 atoms, 75 k-points): 27 s (bands at 30 k-points) and 45 s (bands at 148 k-points) on 4 vCPUs (Intel Xeon).", "r²SCAN single point with band energies, 4 runs (8 atoms, 75 k-points): from 16 s (bands at 220 k-points) to 34 s (bands at 320 k-points) on 16 vCPUs (AMD EPYC), summing to 91 s.", "BoltzTraP2, band interpolation and Boltzmann transport (8 atoms, 5 bands, 616 irreducible k-points): 20 s on 4 vCPUs (AMD EPYC).", "Together these used 30 vCPU-minutes."]}}